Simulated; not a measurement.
{"subject": "A step of wet etching: the Ge–Si bond of GeH₂–Si on an edge of a ten-atom cage cut from silicon and capped with H, as on a (100) face, with Si elsewhere, attacked in water by H₂O₂, as an oxidant, with 3 further water molecules", "context": "The cluster is a free molecule that stands for one site of SiGe, with no lattice to hold it. The etchant is met in peroxide baths. Clusters and etchants are crossed systematically, so this needn't be a workable etch, and one step's rate isn't a film's etch rate.", "cluster_smiles": "[SiH2]1[SiH]2[SiH2][SiH]3[SiH2][SiH]1[SiH2][SiH:2]([SiH2]2)[GeH2:1]3", "etchant_smiles": "[OH:3][OH:4]", "numbered_atoms": "1 is the centre, 2 leaves it, and 3 or an atom like it attacks, and parts from 4. Protons on N, O, S and halogens are free to move, so the names are of the starting forms.", "total_charge": 0, "method": {"search": "A learned potential (OrbMol-v2), with a correction for the solvent that we fitted to DFT, searched at random for the complexes, intermediates and saddles, with protons passing directly or by way of the other molecules. It kept only paths on which the named etchant breaks the named bond, though a water may bind the centre too, and which leave the cluster's other bonds whole. So an attack by another of the molecules, on another bond or on a capping group may be faster. Most of that search ran on a quicker network that we taught to copy the potential, which then refined the lowest. All structures are closed shells, so no path by way of radicals, or of the solid's own electrons and holes, was searched.", "structures_and_vibrations": "B3LYP-D4 in PySCF, in a C-PCM continuum of water with SMD's radii (but at least 2 Å for metals), then converged the lowest candidates, followed each saddle downhill to both its ends by relaxations in short steps, and gave the vibrations, by differences of its forces. Its basis is def2-SVP on H to F, and def2-TZVP on heavier atoms without the main groups' f functions, with diffuse functions on N, chalcogens and halogens. Every structure, vibration and energy here is from DFT or beyond. ", "energies": "Final energies are single points by PySCF, in the def2-TZVPD basis with density fitting, in SMD's continuum of water at 25 °C, with SMD18's radii for Br and I and at least 2 Å for each metal. Elements past Kr have def2's scalar-relativistic core potentials, and there is no other relativity, no spin–orbit coupling and no counterpoise correction. The second continuum is C-PCM, with 1.2 times the van der Waals radii (1.32 Å for H, and at least 2.4 Å for metals) and no surface tensions. The values in a vacuum are on the same structures. There most ions with two or more negative charges don't bind their last electrons, which only the basis holds in.", "charges_and_bond_orders": "Charges, Wiberg's bond orders (both in intrinsic atomic orbitals) and frontier levels are ωB97M-V's in SMD. Atoms are numbered by their lines in that point's own structure, and angles are in degrees.", "free_energies": "A free energy adds to each method's energy the zero-point and thermal terms of a rigid rotor and harmonic oscillator, with Grimme's free-rotor entropy for soft modes, at 1 mol/L. Each state is the lowest arrangement that was found for it, with no symmetry number or entropy of conformers, so values are for one bond. Changes of conformer and of hydrogen bonds, the moves of protons away from an intermediate's centre or within the reactants' and products' complexes, and a metal's uptake of water are all taken to be fast.", "barriers_and_rates": "The barrier is the largest rise in free energy along the path, from the separate reactants, their complex, or any intermediate that is reached before that rise's top. B3LYP-D4, with estimated thermal terms, judges which minima off the path are so reached. But where such a minimum seemed deep enough to raise the barrier, and its way in lay within about 30 kJ/mol of that top, ωB97M-V at 25 °C settles it for all methods. Every method's barrier is along the path that is lowest by ωB97M-V, which needn't be its own lowest. Rates are Eyring's, with no tunnelling or recrossing. The continuum is that of pure water at 25 °C at every temperature, which is a rough stand-in for a hot or concentrated bath, and its own entropy is counted in the energy. Bringing molecules together costs a gas's entropy here, so a barrier from the separate reactants probably grows too fast with temperature, by roughly 15 kJ/mol in 100 K, and these rates give no reliable activation energy."}, "known_errors": "These calculations missed their check against measurements, in every method. On 31 measured rates of molecules in water, ωB97M-V's barriers are 13 kJ/mol (17%) off on average, which is over a hundredfold in rate. It orders 49 of 53 clearly different pairs of molecules' rates rightly, but its differences are about as far off as the measured ones are large. Against 19 etch rates of Si, Ge and their compounds, each taken as one site's barrier, it's 27 kJ/mol (30%) off, and orders only 16 of 21 clear pairs rightly, so it doesn't predict selectivities. Its 22 activation energies are 30 kJ/mol (51%) too low on average. No molecule tested an oxidation, fluoride's attack on Si, or any bond of Si or Ge but Si–O, and nothing tested HfO₂, ZrO₂, a low-k film or any III–V compound but AlN. For bonds of Ge, ωB97M-V rightly makes SiGe slower than Si in TMAH, but with a barrier 40 kJ/mol (46%) too high. That of Ge in H₂O₂ is 57 (83%) too high, which wrongly makes it slower than Si there, though it really etches far faster. In our oxidations by peroxides, ωB97M-V is on average 14 kJ/mol (about 12% of the barrier) above CCSD(T) at 100 highest saddles whose O–O is over 1.7 Å, by up to 49, but on average level with it at 292 shorter ones. So a barrier with a long O–O is probably too high, and its choice between two mechanisms with unlike O–O lengths is unreliable. The products' complex is the lowest oxidised form that was found, which may lie further steps beyond the last saddle. In our own tests, three new searches in place of the one, with an earlier and less thorough way of following them up, moved 102 barriers by 4 kJ/mol (6%) on average, 13 of them by over 10, and by at most 26. Converging and vibrating the structures again in a triple-zeta basis on every atom moved 21 smaller cases' barriers by 1.2 kJ/mol (1.4%) on average, and by at most 4. The forces leave out the grid's response. Adding it, on a finer grid, moved 34 structures' free energies by 0.3 kJ/mol on average (0.4% of a typical barrier), and by at most 3.", "separate_reactants": {"about": "The zero of every level is the cluster alone at 1 mol/L, and the etchant together with its waters at 1 mol/L, each in the continuum.", "cluster": {"centre": "Ge10", "centre's_charge": 0.1, "centre's_neighbours": [{"atoms": "Ge10–Si8", "group": "SiH(Si)(Si), which leaves", "length_ang": 2.396, "bond_order": 0.99, "charge": 0.07}, {"atoms": "Ge10–Si4", "group": "SiH(Si)(Si)", "length_ang": 2.396, "bond_order": 0.99, "charge": 0.07, "angle_from_the_leaving_atom": 109}, {"atoms": "Ge10–H25", "group": "H", "length_ang": 1.546, "bond_order": 0.97, "charge": -0.06, "angle_from_the_leaving_atom": 110}, {"atoms": "Ge10–H26", "group": "H", "length_ang": 1.546, "bond_order": 0.97, "charge": -0.06, "angle_from_the_leaving_atom": 110}], "highest_filled_eV": -9.347, "lowest_empty_eV": 0.428}, "etchant_with_its_waters": {"molecules": "H₂O₂ + 3 H₂O", "highest_filled_eV": -10.452}}, "mechanism": "oxidation in several steps", "lowest_path_found": [{"point": "the reactants' complex", "molecules": "GeSi₉H₁₆ + H₂O₂ + 3 H₂O", "free_energy_at_25_C_kJ_per_mol": {"ωB97M-V": 26.1, "PBE0-D3(BJ)": 25.4, "r²SCAN-D4": 26.6, "LC-ωPBE-D3(BJ)": 25.5, "ωB97M-V in C-PCM": 35.8}, "energy_without_thermal_terms_by_ωB97M-V_kJ_per_mol": -24.8, "centre": "Ge10", "centre's_charge": 0.1, "centre's_neighbours": [{"atoms": "Ge10–Si8", "group": "SiH(Si)(Si), which leaves", "length_ang": 2.395, "bond_order": 0.99, "charge": 0.07}, {"atoms": "Ge10–Si4", "group": "SiH(Si)(Si)", "length_ang": 2.396, "bond_order": 0.99, "charge": 0.07, "angle_from_the_leaving_atom": 109}, {"atoms": "Ge10–H30", "group": "H", "length_ang": 1.54, "bond_order": 0.96, "charge": -0.06, "angle_from_the_leaving_atom": 111}, {"atoms": "Ge10–H31", "group": "H", "length_ang": 1.547, "bond_order": 0.97, "charge": -0.06, "angle_from_the_leaving_atom": 109}]}, {"point": "saddle 1", "what": "Between the two ends of its descents, Si8–O12 forms, H35 moves from O14 to O13 and H36 moves from O12 to O14.", "unstable_mode_per_cm": "489i", "that_mode_mostly_changes": ["O14–H35", "O13–H35"], "free_energy_at_25_C_kJ_per_mol": {"ωB97M-V": 97.1, "PBE0-D3(BJ)": 91.1, "r²SCAN-D4": 79.5, "LC-ωPBE-D3(BJ)": 105.2, "ωB97M-V in C-PCM": 105.9}, "energy_without_thermal_terms_by_ωB97M-V_kJ_per_mol": 47.3, "note": "By ωB97M-V, with the thermal terms, it lies under a neighbouring minimum, and so is no barrier from that side.", "centre": "Ge10", "centre's_charge": -0.11, "centre's_neighbours": [{"atoms": "Ge10–Si8", "group": "SiH(O)(Si)(Si), which leaves", "length_ang": 2.573, "bond_order": 0.7, "charge": 0.38}, {"atoms": "Ge10–Si4", "group": "SiH(Si)(Si)", "length_ang": 2.41, "bond_order": 0.98, "charge": 0.06, "angle_from_the_leaving_atom": 121}, {"atoms": "Ge10–H30", "group": "H", "length_ang": 1.568, "bond_order": 0.96, "charge": -0.1, "angle_from_the_leaving_atom": 113}, {"atoms": "Ge10–H31", "group": "H", "length_ang": 1.568, "bond_order": 0.96, "charge": -0.1, "angle_from_the_leaving_atom": 112}], "other_changing_bonds": [{"atoms": "Si8–O12", "length_ang": 1.952, "bond_order": 0.34}, {"atoms": "O12–H36", "length_ang": 1.586, "bond_order": 0.16}, {"atoms": "O13–H35", "length_ang": 1.177, "bond_order": 0.45}, {"atoms": "O14–H35", "length_ang": 1.245, "bond_order": 0.39}]}, {"point": "intermediate 1", "what": "an intermediate with the bond whole", "molecules": "GeSi₉H₁₇O₂⁻ + H₃O⁺ + 2 H₂O", "free_energy_at_25_C_kJ_per_mol": {"ωB97M-V": 99.6, "PBE0-D3(BJ)": 95.0, "r²SCAN-D4": 83.6, "LC-ωPBE-D3(BJ)": 109.5, "ωB97M-V in C-PCM": 108.9}, "energy_without_thermal_terms_by_ωB97M-V_kJ_per_mol": 44.6, "centre": "Ge10", "centre's_charge": -0.12, "centre's_neighbours": [{"atoms": "Ge10–Si8", "group": "SiH(O)(Si)(Si), which leaves", "length_ang": 2.581, "bond_order": 0.69, "charge": 0.39}, {"atoms": "Ge10–Si4", "group": "SiH(Si)(Si)", "length_ang": 2.411, "bond_order": 0.98, "charge": 0.06, "angle_from_the_leaving_atom": 121}, {"atoms": "Ge10–H30", "group": "H", "length_ang": 1.569, "bond_order": 0.96, "charge": -0.1, "angle_from_the_leaving_atom": 112}, {"atoms": "Ge10–H31", "group": "H", "length_ang": 1.569, "bond_order": 0.96, "charge": -0.1, "angle_from_the_leaving_atom": 113}]}, {"point": "saddle 2", "what": "Between the two ends of its descents, Ge10–O12 forms, Ge10–Si8 breaks, O11–O12 breaks and H36 moves from O14 to O11.", "unstable_mode_per_cm": "450i", "that_mode_mostly_changes": ["O11–O12", "Ge10–O12"], "free_energy_at_25_C_kJ_per_mol": {"ωB97M-V": 132.6, "PBE0-D3(BJ)": 119.3, "r²SCAN-D4": 91.3, "LC-ωPBE-D3(BJ)": 157.5, "ωB97M-V in C-PCM": 143.8}, "energy_without_thermal_terms_by_ωB97M-V_kJ_per_mol": 81.1, "centre": "Ge10", "centre's_charge": 0.05, "centre's_neighbours": [{"atoms": "Ge10–Si8", "group": "SiH(O)(Si)(Si), which leaves", "length_ang": 2.514, "bond_order": 0.7, "charge": 0.49}, {"atoms": "Ge10–Si4", "group": "SiH(Si)(Si)", "length_ang": 2.406, "bond_order": 0.97, "charge": 0.06, "angle_from_the_leaving_atom": 110}, {"atoms": "Ge10–O12", "group": "O(O)(Si)", "length_ang": 2.554, "bond_order": 0.17, "charge": -0.59, "hydrogen_bonds_accepted": 0, "angle_from_the_leaving_atom": 41}, {"atoms": "Ge10–H30", "group": "H", "length_ang": 1.557, "bond_order": 0.94, "charge": -0.09, "angle_from_the_leaving_atom": 106}, {"atoms": "Ge10–H31", "group": "H", "length_ang": 1.557, "bond_order": 0.94, "charge": -0.09, "angle_from_the_leaving_atom": 123}], "other_changing_bonds": [{"atoms": "O11–O12", "length_ang": 1.62, "bond_order": 0.8}, {"atoms": "O11–H36", "length_ang": 1.475, "bond_order": 0.21}, {"atoms": "O14–H36", "length_ang": 1.046, "bond_order": 0.62}]}, {"point": "the products' complex", "molecules": "GeSi₉H₁₆O + 4 H₂O", "free_energy_at_25_C_kJ_per_mol": {"ωB97M-V": -374.3, "PBE0-D3(BJ)": -355.4, "r²SCAN-D4": -366.5, "LC-ωPBE-D3(BJ)": -367.4, "ωB97M-V in C-PCM": -369.3}, "energy_without_thermal_terms_by_ωB97M-V_kJ_per_mol": -430.9, "centre": "Ge10", "centre's_charge": 0.66, "centre's_neighbours": [{"atoms": "Ge10–Si8", "group": "SiH(O)(Si)(Si), which leaves", "length_ang": 3.228, "bond_order": 0, "charge": 0.7}, {"atoms": "Ge10–Si4", "group": "SiH(Si)(Si)", "length_ang": 2.395, "bond_order": 0.96, "charge": 0.05}, {"atoms": "Ge10–O12", "group": "O(Si)", "length_ang": 1.841, "bond_order": 0.67, "charge": -0.95, "hydrogen_bonds_accepted": 1}, {"atoms": "Ge10–H30", "group": "H", "length_ang": 1.542, "bond_order": 0.94, "charge": -0.08}, {"atoms": "Ge10–H31", "group": "H", "length_ang": 1.536, "bond_order": 0.95, "charge": -0.07}]}], "barrier": {"at_25_C_kJ_per_mol": {"ωB97M-V": 132.6, "PBE0-D3(BJ)": 119.3, "r²SCAN-D4": 91.3, "LC-ωPBE-D3(BJ)": 157.5, "ωB97M-V in C-PCM": 143.8}, "range_over_the_methods_kJ_per_mol": 66.2, "that_range_as_percent_of_ωB97M-V's_barrier": 50, "by_ωB97M-V_it_runs": "from the separate reactants to saddle 2", "its_parts_by_ωB97M-V_kJ_per_mol": {"energy_in_a_vacuum": 66.6, "the_continuum": 14.4, "zero_point_energy": -4.0, "thermal_enthalpy": 0.3, "minus_T_times_entropy": 55.2}, "the_same_rise_by_the_structures'_B3LYP-D4_kJ_per_mol": 134.5}, "rates": [{"celsius": 25, "barrier_by_ωB97M-V_kJ_per_mol": 132.6, "log10_of_the_rate_per_second_with_1_mol_per_L_of_etchant": {"ωB97M-V": -10.4, "PBE0-D3(BJ)": -8.1, "r²SCAN-D4": -3.2, "LC-ωPBE-D3(BJ)": -14.8, "ωB97M-V in C-PCM": -12.4}, "log10_of_the_dilute_rate_constant_from_the_separate_reactants_by_ωB97M-V_L_per_mol_s": -10.4}, {"celsius": 80, "barrier_by_ωB97M-V_kJ_per_mol": 143.3, "log10_of_the_rate_per_second_with_1_mol_per_L_of_etchant": {"ωB97M-V": -8.3, "PBE0-D3(BJ)": -6.4, "r²SCAN-D4": -2.2, "LC-ωPBE-D3(BJ)": -12.0, "ωB97M-V in C-PCM": -10.0}}], "another_path": {"mechanism": "oxidation in one step", "points": ["the reactants' complex", {"point": "saddle 3", "what": "Between the two ends of its descents, Si8–O12 forms, Ge10–O12 forms, Ge10–Si8 breaks, O11–O12 breaks, H33 moves from O12 to O13, H38 moves from O13 to O15 and H39 moves from O15 to O11.", "unstable_mode_per_cm": "517i", "that_mode_mostly_changes": ["O11–O12", "Ge10–O12"], "free_energy_at_25_C_kJ_per_mol": {"ωB97M-V": 148.9, "PBE0-D3(BJ)": 131.0, "r²SCAN-D4": 94.6, "ωB97M-V in C-PCM": 160.3}, "energy_without_thermal_terms_by_ωB97M-V_kJ_per_mol": 93.1, "centre": "Ge10", "centre's_charge": 0.05, "centre's_neighbours": [{"atoms": "Ge10–Si8", "group": "SiH(O)(Si)(Si), which leaves", "length_ang": 2.545, "bond_order": 0.67, "charge": 0.47}, {"atoms": "Ge10–Si4", "group": "SiH(Si)(Si)", "length_ang": 2.407, "bond_order": 0.97, "charge": 0.06, "angle_from_the_leaving_atom": 110}, {"atoms": "Ge10–O12", "group": "O(O)(Si)", "length_ang": 2.573, "bond_order": 0.18, "charge": -0.56, "hydrogen_bonds_accepted": 1, "angle_from_the_leaving_atom": 41}, {"atoms": "Ge10–H30", "group": "H", "length_ang": 1.552, "bond_order": 0.95, "charge": -0.08, "angle_from_the_leaving_atom": 123}, {"atoms": "Ge10–H31", "group": "H", "length_ang": 1.555, "bond_order": 0.95, "charge": -0.08, "angle_from_the_leaving_atom": 103}], "other_changing_bonds": [{"atoms": "O11–O12", "length_ang": 1.675, "bond_order": 0.76}, {"atoms": "O12–H33", "length_ang": 1.554, "bond_order": 0.17}, {"atoms": "O13–H33", "length_ang": 1.027, "bond_order": 0.66}, {"atoms": "O13–H38", "length_ang": 1.023, "bond_order": 0.65}, {"atoms": "O15–H38", "length_ang": 1.568, "bond_order": 0.17}]}, "the products' complex"], "barrier_at_25_C_kJ_per_mol": {"ωB97M-V": 148.9, "PBE0-D3(BJ)": 131.0, "r²SCAN-D4": 94.6, "ωB97M-V in C-PCM": 160.3}}, "net_reaction": {"about": "That bond's reaction with the neutral reagent, between separate molecules in the continuum with no explicit water, each at 1 mol/L but for water, which is pure. The path's own products may differ from these, as by taking up water. Against eight measured equilibria, ωB97M-V's net reactions are 28 kJ/mol (109%) too favourable for the four in which HF replaces a borate's OH, and 6 (47%) off on average for the rest.", "smiles": "OO + [SiH2]1[SiH]2[SiH2][SiH]3[SiH2][SiH]1[SiH2][SiH]([SiH2]2)[GeH2]3 >> O + [O]1[GeH2][SiH]2[SiH2][SiH]3[SiH2][SiH]1[SiH2][SiH]([SiH2]3)[SiH2]2", "free_energy_at_25_C_kJ_per_mol": {"ωB97M-V": -392.1, "PBE0-D3(BJ)": -371.4, "r²SCAN-D4": -383.9, "LC-ωPBE-D3(BJ)": -384.3, "ωB97M-V in C-PCM": -390.8}, "energy_without_thermal_terms_by_ωB97M-V_kJ_per_mol": -405.0}, "other_saddles_or_held_points": {"about": "These are the structures' own B3LYP-D4 energies, with no thermal terms, above the reactants' complex. None is on the paths above.", "list": [{"between": ["the reactants' complex", "an intermediate with the bond broken and nothing in its place"], "is_a_saddle": true, "energy_kJ_per_mol": 110.3, "changing_bonds_ang": ["Si–Ge 3.17"]}, {"between": ["the products' complex", "an intermediate with the bond broken and nothing in its place"], "is_a_saddle": true, "energy_kJ_per_mol": 112.6, "changing_bonds_ang": ["Ge–O 3.10", "O–O 1.46"]}]}, "starts_in_the_search": 8795, "series": ["MH₂–M′ in a ten-atom cage, as on a (100) face, in which what changes is the elements", "GeH₂–Si on an edge of a ten-atom cage cut from silicon and capped with H, as on a (100) face, with Si elsewhere with each etchant"], "structures_ang": {"the separate cluster": ["Si -1.157 -1.137 -2.160", "Si 0.671 -2.024 -0.984", "Si 0.040 -2.414 1.244", "Si -0.646 -0.408 2.247", "Si -2.456 0.486 1.051", "Si -1.829 0.885 -1.177", "Si -0.043 2.409 -1.254", "Si 1.802 1.543 -0.092", "Si 2.450 -0.494 -1.059", "Ge 1.169 1.155 2.187", "H -0.777 -0.907 -3.582", "H -2.287 -2.108 -2.142", "H 1.094 -3.309 -1.613", "H 1.189 -2.989 1.999", "H -1.069 -3.408 1.279", "H -1.052 -0.662 3.660", "H -2.900 1.759 1.685", "H -3.605 -0.462 1.080", "H -2.992 1.444 -1.928", "H 0.325 2.670 -2.674", "H -0.459 3.704 -0.647", "H 2.934 2.512 -0.148", "H 3.623 -1.048 -0.326", "H 2.860 -0.278 -2.475", "H 0.742 2.484 2.850", "H 2.373 0.596 2.980"], "the reactants' complex": ["Si 2.041 -1.880 -3.232", "Si 1.859 0.425 -3.637", "Si -0.417 0.996 -3.735", "Si -1.456 0.484 -1.694", "Si -1.237 -1.810 -1.259", "Si 1.033 -2.403 -1.176", "Si 2.145 -1.218 0.519", "Si 1.933 1.090 0.156", "Si 2.924 1.606 -1.908", "Ge -0.373 1.729 0.042", "O -0.152 0.652 4.989", "O 0.561 0.261 3.795", "O -3.289 -0.024 2.310", "O -1.154 -1.654 2.992", "O -2.252 1.985 3.943", "H 3.476 -2.278 -3.203", "H 1.379 -2.639 -4.331", "H 2.509 0.756 -4.939", "H -0.564 2.450 -4.022", "H -1.068 0.245 -4.845", "H -2.901 0.850 -1.755", "H -1.914 -2.600 -2.327", "H -1.892 -2.146 0.036", "H 1.155 -3.868 -0.920", "H 1.602 -1.597 1.850", "H 3.589 -1.588 0.497", "H 2.619 1.843 1.245", "H 2.823 3.070 -2.168", "H 4.371 1.248 -1.888", "H -1.075 1.499 1.393", "H -0.461 3.239 -0.283", "H -0.875 -2.166 2.218", "H -3.301 0.225 1.372", "H -4.183 -0.350 2.499", "H -2.663 1.320 3.343", "H -1.938 -1.141 2.692", "H 0.005 -0.493 3.453", "H -1.946 2.690 3.352", "H -0.908 1.194 4.625"], "saddle 1": ["Si 2.434 0.294 -1.348", "Si 0.456 -0.357 -2.426", "Si 0.523 -2.653 -2.900", "Si 0.678 -3.806 -0.869", "Si 2.774 -3.268 0.027", "Si 2.766 -0.989 0.586", "Si 1.077 -0.520 2.155", "Si -1.063 -0.420 1.197", "Si -1.386 0.171 -1.063", "Ge -1.013 -2.924 0.606", "O -1.325 1.707 3.059", "O -1.292 1.471 1.623", "O -1.386 4.697 -0.185", "O 0.339 3.307 0.781", "O -3.239 3.172 0.769", "H 3.597 0.156 -2.272", "H 2.342 1.739 -0.980", "H 0.324 0.416 -3.698", "H -0.723 -3.027 -3.630", "H 1.669 -2.949 -3.809", "H 0.607 -5.278 -1.124", "H 3.041 -4.062 1.262", "H 3.884 -3.556 -0.927", "H 4.085 -0.618 1.184", "H 1.471 0.740 2.849", "H 1.113 -1.600 3.186", "H -2.232 -0.707 2.081", "H -2.573 -0.579 -1.569", "H -1.681 1.616 -1.286", "H -2.355 -3.429 -0.030", "H -0.899 -3.827 1.883", "H -2.251 1.505 3.284", "H -1.366 4.683 -1.157", "H -2.206 4.160 0.105", "H -0.491 4.051 0.226", "H -0.225 2.530 1.121", "H 0.952 2.940 0.120", "H -2.612 2.459 1.061", "H -3.814 2.756 0.108"], "intermediate 1": ["Si 1.815 0.303 -2.142", "Si -0.190 -0.639 -2.909", "Si 0.079 -2.960 -3.122", "Si 0.541 -3.838 -1.000", "Si 2.643 -3.006 -0.391", "Si 2.449 -0.685 -0.112", "Si 0.875 -0.158 1.554", "Si -1.358 -0.386 0.829", "Si -1.950 -0.138 -1.429", "Ge -1.070 -2.935 0.549", "O -2.959 1.927 1.081", "O -1.578 1.491 1.233", "O 0.407 4.523 1.980", "O -0.256 3.371 -0.127", "O -0.862 2.899 3.398", "H 2.892 0.122 -3.158", "H 1.645 1.774 -1.949", "H -0.513 -0.051 -4.244", "H -1.181 -3.541 -3.671", "H 1.162 -3.260 -4.103", "H 0.600 -5.331 -1.081", "H 3.099 -3.608 0.896", "H 3.691 -3.306 -1.410", "H 3.767 -0.118 0.307", "H 1.224 1.203 2.056", "H 1.084 -1.089 2.702", "H -2.455 -0.685 1.799", "H -3.077 -1.061 -1.754", "H -2.421 1.236 -1.770", "H -2.413 -3.634 0.137", "H -0.728 -3.662 1.896", "H -3.378 1.592 1.895", "H 0.007 5.409 2.026", "H -0.100 3.893 2.663", "H 0.181 4.101 1.030", "H -0.747 2.608 0.294", "H 0.487 2.978 -0.613", "H -0.289 2.390 3.993", "H -1.122 2.271 2.665"], "saddle 2": ["Si 1.988 -2.114 2.495", "Si 2.564 0.135 2.832", "Si 3.799 0.739 0.933", "Si 2.332 0.753 -0.893", "Si 1.433 -1.387 -1.226", "Si 0.444 -2.217 0.732", "Si -1.424 -0.948 1.379", "Si -1.055 1.370 1.195", "Si 0.614 1.447 3.003", "Ge 0.601 2.355 -0.419", "O -3.414 1.228 -0.474", "O -1.860 1.674 -0.370", "O -0.935 1.010 -3.701", "O -3.077 -0.001 -2.647", "O -2.605 -2.499 -2.130", "H 1.358 -2.690 3.718", "H 3.200 -2.930 2.198", "H 3.441 0.241 4.039", "H 4.928 -0.212 0.716", "H 4.390 2.099 1.088", "H 3.057 1.162 -2.134", "H 0.432 -1.349 -2.331", "H 2.518 -2.316 -1.659", "H 0.041 -3.637 0.497", "H -1.699 -1.304 2.804", "H -2.603 -1.436 0.602", "H -2.032 2.140 2.038", "H 1.092 2.842 3.276", "H -0.036 1.019 4.287", "H 1.279 3.540 0.329", "H 0.185 2.962 -1.792", "H -3.822 2.100 -0.622", "H -0.583 1.704 -3.116", "H -0.232 0.341 -3.736", "H -2.648 -2.641 -1.169", "H -3.263 0.506 -1.751", "H -2.903 -0.981 -2.436", "H -2.226 0.387 -3.053", "H -3.277 -3.093 -2.502"], "the products' complex": ["Si 3.310 -0.049 1.921", "Si 3.640 -1.357 -0.001", "Si 3.355 0.065 -1.845", "Si 1.142 0.834 -1.924", "Si 0.459 1.802 0.107", "Si 1.058 0.602 2.040", "Si -0.189 -1.359 2.371", "Si -0.097 -2.610 0.388", "Si 2.156 -3.181 -0.025", "Ge -0.258 -1.042 -2.429", "O -3.228 -0.401 -0.299", "O -0.799 -1.683 -0.790", "O -3.610 3.443 0.176", "O -3.208 1.765 -1.956", "O -3.322 1.304 1.898", "H 4.201 1.144 1.857", "H 3.664 -0.822 3.144", "H 5.036 -1.885 -0.016", "H 3.671 -0.642 -3.116", "H 4.289 1.217 -1.710", "H 0.979 1.830 -3.022", "H 1.123 3.134 0.196", "H -1.007 2.032 0.073", "H 0.867 1.520 3.201", "H 0.424 -2.125 3.493", "H -1.595 -1.041 2.740", "H -0.863 -3.883 0.516", "H 2.308 -3.939 -1.299", "H 2.540 -4.092 1.092", "H 0.466 -2.227 -3.100", "H -1.583 -0.724 -3.137", "H -2.366 -0.861 -0.392", "H -3.460 2.922 -0.653", "H -2.871 4.068 0.218", "H -3.180 0.110 0.542", "H -3.958 1.697 -2.566", "H -3.223 0.923 -1.429", "H -2.484 1.383 2.379", "H -3.388 2.131 1.360"], "saddle 3": ["Si 2.404 3.094 -0.852", "Si 1.041 2.518 -2.671", "Si 1.787 0.430 -3.429", "Si 1.310 -1.136 -1.753", "Si 2.516 -0.566 0.174", "Si 1.972 1.597 0.904", "Si -0.285 1.836 1.515", "Si -1.768 0.912 -0.059", "Si -1.187 2.373 -1.929", "Ge -1.074 -1.124 -1.419", "O -3.158 -0.348 2.193", "O -2.262 -0.585 0.798", "O -0.500 -1.926 2.110", "O 0.312 -4.000 0.815", "O -2.301 -2.270 3.889", "H 2.107 4.482 -0.396", "H 3.845 3.052 -1.234", "H 1.208 3.531 -3.759", "H 1.084 0.041 -4.685", "H 3.248 0.470 -3.729", "H 1.723 -2.504 -2.190", "H 3.970 -0.593 -0.162", "H 2.303 -1.566 1.254", "H 2.846 1.938 2.068", "H -0.533 3.304 1.632", "H -0.471 1.263 2.880", "H -3.128 1.541 0.037", "H -2.023 2.079 -3.136", "H -1.572 3.767 -1.528", "H -1.500 -2.574 -1.065", "H -1.731 -0.847 -2.801", "H -4.037 -0.491 1.802", "H -1.144 -1.398 1.509", "H -0.182 -2.756 1.605", "H -2.112 -1.892 4.762", "H 1.261 -3.925 0.621", "H -0.121 -3.981 -0.055", "H -1.082 -2.195 2.907", "H -2.768 -1.553 3.380"]}, "run_times": ["search by a learned potential (OrbMol-v2) plus a model of solvation (39 atoms): 919 s on 32 vCPUs (AMD EPYC).", "convergence of saddles, with the descents to their ends, by B3LYP-D4 in C-PCM water, in PySCF, 5 runs (39 atoms): 1,658 to 3,655 s each on 32 vCPUs (AMD EPYC, Intel Xeon).", "relaxation of the lowest candidates by B3LYP-D4 in C-PCM water, in PySCF, 3 runs (39 atoms): 1,236 to 2,051 s each on 32 vCPUs (AMD EPYC).", "vibrations by B3LYP-D4 in C-PCM water, in PySCF, 14 runs (26 to 39 atoms): 820 to 2,063 s each on 32 vCPUs (AMD EPYC).", "def2-TZVPD single points in PySCF, in four functionals in SMD water, and in ωB97M-V also in C-PCM and a vacuum, 8 runs (39 atoms): 977 to 1,338 s each on 16 vCPUs (AMD EPYC, Intel Xeon).", "search by a learned potential (OrbMol-v2) plus a model of solvation, 4 runs (13 to 27 atoms): 41 to 413 s each on 16 vCPUs (AMD EPYC).", "relaxation of the lowest candidates by B3LYP-D4 in C-PCM water, in PySCF, 2 runs (26 to 27 atoms): 74 to 143 s each on 16 vCPUs (AMD EPYC).", "relaxation of the lowest candidates by B3LYP-D4 in C-PCM water, in PySCF, 3 runs (3 to 13 atoms): 17 to 130 s each on 4 vCPUs (AMD EPYC).", "vibrations by B3LYP-D4 in C-PCM water, in PySCF, 3 runs (3 to 13 atoms): 7 to 184 s each on 4 vCPUs (AMD EPYC, Intel Xeon).", "search by a learned potential (OrbMol-v2) plus a model of solvation, 2 runs (3 to 4 atoms): 10 to 60 s each on 4 vCPUs (AMD EPYC).", "def2-TZVPD single points in PySCF, in four functionals in SMD water, and in ωB97M-V also in C-PCM and a vacuum, 2 runs (26 to 27 atoms): 373 to 641 s each on 8 vCPUs (AMD EPYC).", "def2-TZVPD single points in PySCF, in four functionals in SMD water, and in ωB97M-V also in C-PCM and a vacuum, 3 runs (3 to 13 atoms): 18 to 108 s each on 4 vCPUs (AMD EPYC, Intel Xeon)."]}